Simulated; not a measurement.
{"formula": "Sc6Co5Ru", "space_group": "Immm", "property": "relaxed structure and formation energy", "method": {"name": "r²SCAN", "program": "dft", "known_error": "On magnetic metals in our tests, it missed measured formation enthalpies by 0.08 eV per atom and volumes by 2% on average. Its competing phases and elements may have used any of our builds. Put on one zero, their energies agreed within 0.13 meV per atom in nine of ten, but about one magnetic run in fifty ended in another state."}, "notes": ["A learned potential took the relaxation's first steps, and DFT finished it. No distortion of lower symmetry was looked for, except any that an order of spins or orbitals brings, so the crystal may be unstable against one.", "The hull is built from a list of measured and predicted phases of these elements, in the same method. Most of those were relaxed by a learned potential and then loosely by DFT, which in a few left the potential's cell as it was.", "In our tests the cohesive energies of 22 transition metals missed by 0.4 eV per atom on average, and a compound carries its elements' errors in proportion.", "The states at the Fermi level are averaged over about 0.1 eV.", "A label such as Sc1 counts that element's sites, in the structure's order.", "The formation energy is relative to hcp Sc (ferromagnetic in r²SCAN, unlike the real metal; the moments lower that metal by about 40 meV per Sc atom), ferromagnetic fcc Co (lower in r²SCAN than its usual form) and hcp Ru.", "Our list of phases has no other structure of this formula, so none was compared.", "r²SCAN puts the magnetic metals Cr, Fe and Co too low in energy beside many of their compounds, so one that has been made can seem unstable, most of all where that element is among its competing phases. In our tests, the formation energies of CoSb, Co₂P, Zr₂Co, HfCo₂, FeGe, FeSi and Cr₃Si lay about 0.1 to 0.2 eV per atom above measured ones, but those of Pt's alloys with Cr or Fe (CrPt₃, FePt, FePt₃ and Fe₃Pt) lay about as far below.", "r²SCAN can give a metal moments that are too large, or that the real one lacks, and can choose the wrong order."], "caution": "Some of these results are doubtful; see the notes after them.", "values": {"formation_energy_eV_per_atom": -0.339, "energy_above_hull_meV_per_atom": 10, "cohesive_energy_eV_per_atom": 4.85, "band_gap_eV": 0.0, "states_at_fermi_level_per_eV_per_atom": 0.26, "unenhanced_sommerfeld_coefficient_mJ_per_K2_per_mol_of_atoms": 0.61, "density_g_per_cm3": 5.89, "volume_Å3_per_atom": 15.62, "magnetic_order": "antiferromagnetic", "kind_of_order_is_decided_in_this_method": true, "net_moment_μB_per_formula_unit": 0.0, "dimensions_of_bonding": 3, "is_polar": false, "nearest_neighbours_Å": {"Sc–Co": 2.72, "Sc–Ru": 2.73}, "neighbours": {"Sc1": "6 Co (4 at 2.73 and 2 at 2.74 Å), 2 Ru at 2.73 Å and 6 Sc (4 at 3.14, 1 at 3.16 and 1 at 3.17 Å)", "Sc2": "7 Co (2 at 2.72 and 5 at 2.73 Å), 1 Ru at 2.73 Å and 6 Sc (4 at 3.14, 1 at 3.16 and 1 at 3.17 Å)", "Co1": "8 Sc at 2.73 Å, 4 Co at 3.15 Å and 2 Ru at 3.17 Å", "Co2": "8 Sc (2 at 2.72 and 6 at 2.73 Å) and 6 Co (2 at 3.13, 2 at 3.15 and 2 at 3.17 Å)", "Co3": "8 Sc (2 at 2.72, 4 at 2.73 and 2 at 2.74 Å), 4 Co (2 at 3.13 and 2 at 3.17 Å) and 2 Ru at 3.15 Å", "Ru": "8 Sc at 2.73 Å and 6 Co (4 at 3.15 and 2 at 3.17 Å)"}, "lowest_mixture_of_other_formulas": [{"formula": "ScCo", "space_group": "Pm-3m", "share_of_atoms": 0.667, "formation_energy_eV_per_atom": -0.295, "structure_is_from": "the Materials Project"}, {"formula": "Sc3Ru2", "space_group": "I4/mmm", "share_of_atoms": 0.208, "formation_energy_eV_per_atom": -0.564, "structure_is_by_analogy": true}, {"formula": "ScCo2", "space_group": "Fd-3m", "share_of_atoms": 0.125, "formation_energy_eV_per_atom": -0.275, "structure_is_from": "the Materials Project"}], "energy_above_that_mixture_meV_per_atom": 10}, "structure": {"cell": {"a": 4.441, "b": 6.33, "c": 13.337}, "sites": [["Sc", "4g", 0, 0.2496, 0], ["Sc", "8l", 0, 0.25, 0.3333], ["Co", "2b", 0, 0.5, 0.5], ["Co", "4i", 0, 0, 0.167], ["Co", "4j", 0.5, 0, 0.3328], ["Ru", "2c", 0.5, 0.5, 0]], "relaxed_in": "r²SCAN", "before_relaxation": {"source": "a calculated one from the Alexandria database", "space_group": "Immm", "cell": {"a": 4.438, "b": 6.263, "c": 13.287}, "sites": [["Sc", "4g", 0, 0.2475, 0], ["Sc", "8l", 0, 0.2513, 0.3324], ["Co", "2b", 0, 0.5, 0.5], ["Co", "4i", 0, 0, 0.1673], ["Co", "4j", 0.5, 0, 0.3332], ["Ru", "2c", 0.5, 0.5, 0]]}}, "notes_on_the_results": {"notes": ["The relaxed crystal is itself among the listed phases, one from Alexandria.", "In its magnetic order, a distortion strains the crystal by up to 1.2% and shifts atoms by up to 0.02 Å, which is averaged out in the structure that is given."]}, "run_times": {"relaxation_and_ground_state": ["The learned potential PET-OMat, first guess at the structure, which DFT may not use (12 atoms): 8 s on 4 vCPUs (AMD EPYC).", "r²SCAN single point, 12 runs (12 atoms): from 13 s (200 k-points, light settings) to 53 s (200 k-points, spin-polarised, light settings) on 4 vCPUs (AMD EPYC), summing to 7.0 min.", "r²SCAN single point, 23 runs (spin-polarised): from 8 s (12 atoms, 240 k-points, light settings) to 3.8 min (24 atoms, 120 k-points, light settings) on 16 vCPUs (AMD EPYC), summing to 16 min.", "r²SCAN relaxation, 4 runs (spin-polarised, 5 steps): from 17 s (12 atoms, 192 k-points) to 89 s (24 atoms, 120 k-points) on 16 vCPUs (AMD EPYC), summing to 2.8 min.", "r²SCAN single point (12 atoms, 200 k-points, spin-polarised, light settings): 69 s on 4 vCPUs (AMD EPYC).", "r²SCAN single point with band energies (24 atoms, 240 k-points, bands at 164 k-points, spin-polarised): 2.3 min on 16 vCPUs (AMD EPYC).", "Together these used 6.3 vCPU-hours."]}}